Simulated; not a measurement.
{"formula": "TiN", "space_group": "Fm-3m", "property": "the optical frequencies, with the atoms that move in each", "method": {"name": "lattice dynamics at Γ, starting from the crystal as relaxed in rev-vdW-DF2", "program": "VASP 6.6.1", "run_in": "rev-vdW-DF2", "as_run": ["VASP calculated the vibrations at Γ from displacements in rev-vdW-DF2, for the relaxed crystal."], "in_general": "The harmonic frequencies at the zone centre of the primitive cell are calculated in the ground state's own method and magnetic order, for a metal or an insulator. They leave out the longitudinal shift, anharmonicity and the rest of the zone, so they can't show that a crystal is stable. Against 15 or more crystals' measurements, r²SCAN's and HSE06's highest frequency was typically 2 or 3% off, more if soft. Our DFT code gives the force constants, or VASP the forces on displaced atoms, from which our own scripts take them. The scripts impose the crystal's symmetry and the acoustic sum rule, and find the modes."}, "notes": ["VASP calculated the vibrations at Γ from displacements in rev-vdW-DF2, for the relaxed crystal."], "structure": {"cell": {"a": 4.227}, "sites": [["Ti", "4a", 0, 0, 0], ["N", "4b", 0.5, 0.5, 0.5]], "relaxed_in": "rev-vdW-DF2", "starting_structure": "a measured one from the Crystallography Open Database"}, "values": {"lowest_optical_vibration_at_Γ_in_cm⁻¹": 526, "highest_vibration_at_Γ_without_the_longitudinal_shift_in_cm⁻¹": 526}, "notes_on_the_results": {"notes": ["Optical vibrations at Γ in cm⁻¹: 526 (×3). Its kinetic energy is 77% N and 23% Ti.", "Each element's frequency in cm⁻¹, if one of its atoms moved in every primitive cell, all in step, with the other atoms held, as a root mean square over sites and directions: Ti 250 and N 463. That leaves out the forces between an atom and its own copies, the nearest 3.0 Å away, so an atom that moved alone could be far faster. The root mean square of all the frequencies at Γ, with the three acoustic ones as zero, is 372 cm⁻¹."]}, "run_times": {"this_calculation": ["VASP, rev-vdW-DF2 forces in one displaced cell for Γ phonons, 2 runs (2 atoms, 22×22×22 k-mesh): 62 to 69 s each on 16 vCPUs."]}}